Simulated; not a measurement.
{"formula": "MgHfCuZn", "space_group": "F-43m", "property": "relaxed structure and formation energy", "method": {"name": "r²SCAN", "program": "dft", "known_error": "On alloys and other crystals with few anions or none in our tests, it missed measured formation enthalpies by 0.05 eV per atom and volumes by 1.5% on average. Its competing phases and elements may have used any of our builds. Put on one zero, their energies agreed within 0.13 meV per atom in nine of ten, but about one magnetic run in fifty ended in another state."}, "notes": ["A learned potential took the relaxation's first steps, and DFT finished it. No distortion of lower symmetry was looked for, except any that an order of spins or orbitals brings, so the crystal may be unstable against one.", "The values with spin–orbit coupling rest on a further run, with no atom moved. All the others leave it out.", "The hull is built from a list of measured and predicted phases of these elements, in the same method. Most of those were relaxed by a learned potential and then loosely by DFT, which in a few left the potential's cell as it was.", "In our tests the cohesive energies of 22 transition metals missed by 0.4 eV per atom on average, and a compound carries its elements' errors in proportion.", "The states at the Fermi level are averaged over about 0.1 eV.", "Our list of phases has no other structure of this formula, so none was compared."], "structure": {"cell": {"a": 6.389}, "sites": [["Mg", "4a", 0, 0, 0], ["Hf", "4b", 0.5, 0.5, 0.5], ["Cu", "4c", 0.25, 0.25, 0.25], ["Zn", "4d", 0.75, 0.75, 0.75]], "relaxed_in": "r²SCAN", "before_relaxation": {"source": "a calculated one from the Alexandria database", "space_group": "F-43m", "cell": {"a": 6.445}, "sites": [["Mg", "4a", 0, 0, 0], ["Hf", "4b", 0.5, 0.5, 0.5], ["Cu", "4c", 0.25, 0.25, 0.25], ["Zn", "4d", 0.75, 0.75, 0.75]]}}, "values": {"formation_energy_eV_per_atom": -0.164, "energy_above_hull_meV_per_atom": 29, "cohesive_energy_eV_per_atom": 3.52, "band_gap_eV": 0.0, "states_at_fermi_level_per_eV_per_atom": 0.37, "unenhanced_sommerfeld_coefficient_mJ_per_K2_per_mol_of_atoms": 0.88, "density_g_per_cm3": 8.45, "volume_Å3_per_atom": 16.3, "magnetic_order": "none", "formation_energy_with_spin_orbit_eV_per_atom": -0.162, "band_gap_with_spin_orbit_eV": 0.0, "states_at_fermi_level_with_spin_orbit_per_eV_per_atom": 0.38, "dimensions_of_bonding": 3, "is_polar": false, "nearest_neighbours_Å": {"Hf–Cu": 2.77, "Mg–Cu": 2.77, "Mg–Zn": 2.77}, "neighbours": {"Mg": "4 Cu at 2.77 Å, 4 Zn at 2.77 Å and 6 Hf at 3.19 Å", "Hf": "4 Cu at 2.77 Å, 4 Zn at 2.77 Å and 6 Mg at 3.19 Å", "Cu": "4 Mg at 2.77 Å, 4 Hf at 2.77 Å and 6 Zn at 3.19 Å", "Zn": "4 Mg at 2.77 Å, 4 Hf at 2.77 Å and 6 Cu at 3.19 Å"}, "lowest_mixture_of_other_formulas": [{"formula": "Mg2Cu", "space_group": "Fddd", "share_of_atoms": 0.375, "formation_energy_eV_per_atom": -0.095, "structure_is_from": "the Materials Project"}, {"formula": "HfCuZn", "space_group": "P-62m", "share_of_atoms": 0.375, "formation_energy_eV_per_atom": -0.256, "structure_is_from": "Alexandria"}, {"formula": "Hf6Zn7", "space_group": "R-3m", "share_of_atoms": 0.203, "formation_energy_eV_per_atom": -0.256, "structure_is_from": "OQMD"}, {"formula": "Hf2Zn", "space_group": "I4/mmm", "share_of_atoms": 0.047, "formation_energy_eV_per_atom": -0.202, "structure_is_from": "the Materials Project"}], "energy_above_that_mixture_meV_per_atom": 29}, "notes_on_the_results": {"notes": ["The formation energy is relative to hcp Mg, hcp Hf, fcc Cu and hcp Zn.", "No lower state came from starting with parallel or opposed spins."]}, "run_times": {"relaxation_and_ground_state": ["The learned potential PET-MAD, first guess at the structure, which DFT may not use (4 atoms): 12 s on 4 vCPUs (Intel Xeon).", "r²SCAN single point, 7 runs: from 5 s (4 atoms, 8×8×8 k-mesh, light settings) to 29 s (8 atoms, 256 k-points, spin-polarised, light settings) on 4 vCPUs (AMD EPYC), summing to 92 s.", "r²SCAN relaxation, 2 runs (4 atoms): 6 s (8×8×8 k-mesh, 4 steps) and 12 s (15×15×15 k-mesh, 2 steps) on 4 vCPUs (AMD EPYC).", "r²SCAN single point with band energies (4 atoms, 9×9×9 k-mesh, bands at 132 k-points): 10 s on 4 vCPUs (AMD EPYC).", "r²SCAN single point with density of states (4 atoms, 13×13×13 k-mesh): 12 s on 4 vCPUs (AMD EPYC).", "r²SCAN+SOC single point with density of states (4 atoms, 13×13×13 k-mesh): 10 s on 16 vCPUs (AMD EPYC).", "Together these used 12 vCPU-minutes."]}}